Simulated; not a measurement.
{"formula": "Ba3IrO6", "space_group": "Fm-3m", "property": "phonon spectrum", "method": {"name": "harmonic phonons by finite displacements in r²SCAN", "program": "Our DFT code for the forces and phonopy 4.13 for the interpolation, with our own scripts for the force constants and sums", "known_error": "In our tests of r²SCAN, 11 of 136 crystals with a measured structure had an imaginary mode, and in 7 crystals whose lowest mode was at 20i to 73i cm⁻¹, VASP's lay within 9 cm⁻¹ of it."}, "notes": ["The force constants are from frozen waves at 4 distinct wavevectors, on a superlattice that is at least 12 Å across.", "Its magnetic state has less symmetry than its space group, as has any distortion that comes with it, which can split modes, and where it makes two kinds of one named point, the softer is listed.", "The LO–TO splitting is from Born charges and ε∞ found by perturbation theory in our DFT code with PBEsol+U, on the crystal as relaxed in PBEsol+U, with a U of 2.5 eV on Ir, so the longitudinal modes and the highest frequency are less sure than the rest.", "The zone's boundary is listed only where a wave doubles the cell.", "The dispersion's lines are in the reciprocal axes of the conventional cell, and run from Γ up to the wave that doubles the primitive cell. A point with * is interpolated, which is least sure for the lowest branches, and can make a real mode imaginary. At ζ = 0 the longitudinal modes have their shift for that direction. The moments make some equivalent directions unlike. Each line is only one of those, and its indices don't say which.", "A negative frequency is an imaginary one.", "The values leave out spin–orbit coupling.", "The remaining notes are on the crystal's structure and ground state.", "The magnetic orders were compared without spin–orbit coupling, which is strong on Ir, and can change which is lowest.", "r²SCAN can choose the wrong magnetic order, or give one to a crystal that really has none."], "caution": "Some of these results are doubtful; see the notes after them.", "values": {"has_imaginary_modes": true, "most_imaginary_frequency_cm-1": -147, "most_imaginary_at": "Γ", "highest_frequency_cm-1": 777, "optical_frequencies_at_gamma_cm-1": [-147, -147, -147, 18, 20, 20, 55, 56, 56, 152, 152, 155, 181, 181, 187, 301, 301, 302, 339, 339, 339, 572, 580, 603, 603, 605, 777], "frequencies_at_zone_boundary_cm-1": {"X": [-133, -68, -65, -55, -52, 33, 52, 54, 76, 77, 78, 100, 155, 155, 160, 201, 205, 211, 313, 316, 316, 321, 368, 368, 581, 601, 602, 613, 680, 757], "L": [-123, -108, -107, 25, 28, 40, 40, 45, 62, 84, 85, 129, 144, 145, 156, 170, 215, 218, 306, 307, 325, 326, 359, 361, 573, 579, 617, 618, 748, 751]}, "dispersion_cm-1": {"(ζ, 0, 0)": {"ζ = 0": [-147, -147, -147, 0, 0, 0, 18, 20, 55, 56, 56, 89, 152, 155, 179, 181, 185, 187, 301, 302, 336, 339, 339, 339, 572, 580, 603, 605, 693, 777], "ζ = 1/2*": [-140, -117, -115, -32, -31, 28, 28, 46, 70, 70, 80, 118, 146, 155, 156, 192, 197, 197, 303, 304, 332, 335, 351, 353, 581, 586, 605, 607, 703, 770], "ζ = 1": [-133, -68, -65, -55, -52, 33, 52, 54, 76, 77, 78, 100, 155, 155, 160, 201, 205, 211, 313, 316, 316, 321, 368, 368, 581, 601, 602, 613, 680, 757]}, "(ζ, ζ, 0)": {"ζ = 0": [-147, -147, -147, 0, 0, 0, 18, 20, 55, 56, 56, 89, 152, 155, 179, 181, 185, 187, 301, 302, 336, 339, 339, 339, 572, 580, 603, 605, 693, 777], "ζ = 1/2*": [-116, -114, -106, 4, 22, 33, 41, 50, 67, 76, 82, 118, 143, 151, 159, 185, 205, 217, 305, 307, 326, 328, 358, 362, 569, 590, 612, 613, 724, 759], "ζ = 1": [-133, -64, -64, -51, -51, 32, 54, 54, 76, 76, 76, 99, 153, 153, 160, 199, 199, 218, 315, 315, 319, 319, 367, 371, 574, 600, 600, 614, 680, 750]}, "(ζ, ζ, ζ)": {"ζ = 0": [-147, -147, -147, 0, 0, 0, 19, 20, 55, 56, 56, 88, 152, 154, 180, 181, 185, 187, 301, 302, 337, 339, 339, 339, 572, 580, 603, 604, 693, 777], "ζ = 1/4*": [-136, -129, -128, 24, 26, 35, 38, 38, 64, 64, 70, 95, 150, 151, 175, 177, 198, 202, 301, 302, 334, 335, 347, 351, 572, 578, 611, 612, 712, 773], "ζ = 1/2": [-123, -108, -107, 25, 28, 40, 40, 45, 62, 84, 85, 129, 144, 145, 156, 170, 215, 218, 306, 307, 325, 326, 359, 361, 573, 579, 617, 618, 748, 751]}}, "density_of_states": {"bin_width_cm-1": 40, "percent_of_modes": [9, 10, 7, 9, 5, 6, 0, 7, 9, 4, 0, 0, 0, 0, 7, 7, 0, 2, 3, 1], "percent_imaginary": 13.0}, "mean_frequency_cm-1": null, "zero_point_energy_meV_per_atom": null, "vibrational_entropy_J_per_K_mol_atoms": null, "isochoric_heat_capacity_J_per_K_mol_atoms": null}, "structure": {"cell": {"a": 8.804}, "sites": [["Ba", "4a", 0, 0, 0], ["Ba", "8c", 0.25, 0.25, 0.25], ["Ir", "4b", 0.5, 0.5, 0.5], ["O", "24e", 0.282, 0, 0]], "relaxed_in": "r²SCAN", "starting_structure": "a calculated one from the Open Quantum Materials Database"}, "ground_state": {"method": "r²SCAN", "program": "our DFT code", "energy_above_hull_meV_per_atom": 47, "magnetic_order": "antiferromagnetic"}, "notes_on_the_results": {"notes": ["There are imaginary modes at 4 of the 4 wavevectors that were calculated. The lowest calculated mode is 147i cm⁻¹ at Γ. It has 100% of its kinetic energy on O. O moves furthest. So the crystal would distort at 0 K, unless zero-point motion prevents it. Heat can make such a structure stable, which harmonic phonons can't show.", "The optical frequencies at Γ are without the shift of the longitudinal modes, which takes none above the highest.", "The sums over the modes don't count as values, since they need every mode to be real. With every imaginary mode, which is 13.0% of all, taken as a real one of the same size, the sums over the zone give a mean frequency of 258 cm⁻¹, a zero-point energy of 48.0 meV per atom, and at 298 K an entropy of 32.9 and a heat capacity of 21.0 J/(K·mol of atoms). The lowest gap in the spectrum runs from 129 to 142 cm⁻¹.", "The forces are those of its calculated antiferromagnetic order at 0 K.", "The remaining notes are on the crystal's structure and ground state.", "The crystal lies 47 meV per atom above another structure of this formula, one from OQMD in space group C2/m.", "Without a U, the gap in r²SCAN of a compound with moments on an open d shell can be several times too narrow."]}, "run_times": {"this_property": ["Our DFT code, r²SCAN single point, 30 runs (spin-polarised): from 19 s (20 atoms, 256 k-points) to 1.8 min (40 atoms, 128 k-points) on 16 vCPUs (AMD EPYC), summing to 34 min.", "Our DFT code, PBEsol+U single point, 9 runs (20 atoms, spin-polarised): from 9 s (3×3×3 k-mesh, light settings) to 27 s (108 k-points) on 4 vCPUs (AMD EPYC), summing to 2.1 min.", "Our DFT code, PBEsol+U single point (20 atoms, 256 k-points, spin-polarised): 12 s on 16 vCPUs (AMD EPYC).", "Our DFT code, PBEsol+U search for the lowest filling of the orbitals, 2 runs (20 atoms, 8 k-points, spin-polarised, light settings): 8 to 13 s each on 4 vCPUs (AMD EPYC).", "Our DFT code, PBEsol+U relaxation (20 atoms, 64 k-points, spin-polarised, 5 steps): 13 s on 16 vCPUs (AMD EPYC).", "Our DFT code, PBEsol+U single point with band energies, 2 runs (20 atoms, 108 k-points, spin-polarised): 11 s (bands at 13 k-points) and 24 s (bands at 62 k-points) on 16 vCPUs (AMD EPYC).", "Our DFT code, PBEsol+U DFPT permittivity and Born charges with their ground state (20 atoms, 108 k-points, further k-points of its own for the field's response, spin-polarised): 58 s on 16 vCPUs (AMD EPYC).", "phonopy, phonon spectrum and thermal properties from given force constants (10 atoms): 3 s on 4 vCPUs (AMD EPYC).", "phonopy, phonon density of states from given force constants (10 atoms): 2 s on 4 vCPUs (AMD EPYC).", "phonopy, phonon dispersion from given force constants (10 atoms): 2 s on 4 vCPUs (AMD EPYC).", "Together these used 9.7 vCPU-hours."]}}